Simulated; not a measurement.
{"formula": "SrAg2O2", "space_group": "I4_1/amd", "property": "elastic stiffness", "method": {"name": "r²SCAN, from the stresses under strains of about 1% with the atoms relaxed, at 0 K", "program": "dft", "known_error": "In our tests of r²SCAN on semiconductors and insulators without moments, the bulk modulus was typically 6% from the measured one (167 crystals), and the shear modulus 4%, mostly too high (57)."}, "notes": ["The constants are the independent ones, in Voigt's notation, with x along a and y in the plane of a and b.", "The first three moduli are a polycrystal's, as Hill's means of Reuss's and Voigt's bounds, and they give the sound speeds and the Debye temperature. The hydrostatic bulk modulus is a single crystal's, in the limit of zero pressure. The minimum conductivity is Cahill's estimate of what vibrations alone would carry in the same solid fully disordered, at high temperature, and isn't the crystal's.", "An elastically stable crystal can still have unstable vibrations.", "The remaining notes are on the crystal's structure and ground state.", "r²SCAN puts Cu's and Ag's filled d levels too high, so such a compound's gap is typically 0.8 to 1.5 eV too narrow, and can close."], "structure": {"origin_choice": 2, "cell": {"a": 5.613, "c": 10.59}, "sites": [["Ag", "8c", 0, 0, 0], ["Sr", "4b", 0, 0.25, 0.375], ["O", "8e", 0, 0.25, 0.1464]], "relaxed_in": "r²SCAN", "starting_structure": "a calculated one from the Open Quantum Materials Database"}, "values": {"bulk_modulus_GPa": 75.4, "shear_modulus_GPa": 21.3, "young_modulus_GPa": 58.3, "poisson_ratio": 0.37, "elastically_stable": true, "elastic_constants_GPa": {"C11": 92.0, "C12": 39.3, "C13": 72.2, "C33": 217, "C44": 13.8, "C66": 18.5}, "density_g_per_cm3": 6.68, "hydrostatic_bulk_modulus_GPa": 65.4, "bulk_modulus_bounds_GPa": [65.4, 85.4], "shear_modulus_bounds_GPa": [18.8, 23.7], "universal_anisotropy_index": 1.6, "bulk_over_shear_modulus": 3.54, "young_moduli_along_x_y_z_GPa": [64.6, 64.6, 138], "linear_compressibilities_along_x_y_z_per_TPa": [8.01, 8.01, -0.72], "longitudinal_sound_speed_km_per_s": 3.94, "transverse_sound_speed_km_per_s": 1.79, "mean_sound_speed_km_per_s": 2.01, "debye_temperature_K": 235, "minimum_lattice_thermal_conductivity_W_per_m_K": 0.64}, "ground_state": {"method": "r²SCAN", "program": "dft", "energy_above_hull_meV_per_atom": 49, "magnetic_order": "none"}, "run_times": {"this_property": ["r²SCAN relaxation in a fixed cell for the elastic constants, 2 runs (10 atoms, 5×5×5 k-mesh, 5 steps): 8 to 18 s each on 16 vCPUs.", "r²SCAN relaxation in a fixed cell for the elastic constants, 3 runs (10 atoms, 5×5×5 k-mesh): from 15 s (1 step) to 25 s (3 steps) on 4 vCPUs (Intel Xeon), summing to 64 s.", "Together these used 11 vCPU-minutes."]}}